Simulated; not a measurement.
{"formula": "CaZn3V4O12", "space_group": "P-1", "property": "Bader charges", "method": {"name": "r²SCAN+U (U = 1 eV on V), with Bader's analysis of the density", "program": "our DFT code", "known_error": "In our tests on over 100 crystals, our DFT code's and VASP's mean charges of an element differed by 0.01 e in the median, and by about 0.3 e at most, in perchlorates, where our DFT code's match a calculation with all the electrons."}, "notes": ["A Bader charge is not an oxidation state: in a salt it's usually smaller, and in an alloy it also counts how the atoms share the space.", "Our own script averages the atoms' charges, and gives any maximum of the density on a bond between two like atoms of a non-metal or metalloid to those atoms.", "The remaining notes are on the crystal's structure and ground state.", "The crystal's structure is within 0.1 Å of space group R-3.", "r²SCAN+U can choose the wrong magnetic order, or give one to a crystal that really has none.", "A U can give moments to a compound with one d electron that really has none, as it does the metal SrVO₃, and VO₂, whose ions really pair.", "With a U, an order of the d orbitals can distort a crystal far more than it really does."], "structure": {"cell": {"a": 6.355, "b": 6.359, "c": 6.374, "alpha": 109.54, "beta": 109.45, "gamma": 109.22}, "sites": [["Ca", "1a", 0, 0, 0], ["Zn", "1e", 0.5, 0.5, 0], ["Zn", "1f", 0.5, 0, 0.5], ["Zn", "1g", 0, 0.5, 0.5], ["V", "1b", 0, 0, 0.5], ["V", "1c", 0, 0.5, 0], ["V", "1d", 0.5, 0, 0], ["V", "1h", 0.5, 0.5, 0.5], ["O", "2i", 0.1063, 0.2888, 0.7994], ["O", "2i", 0.185, 0.4822, 0.3021], ["O", "2i", 0.1995, 0.8907, 0.7101], ["O", "2i", 0.2887, 0.7977, 0.1042], ["O", "2i", 0.3033, 0.181, 0.4834], ["O", "2i", 0.4808, 0.3034, 0.1828]], "relaxed_in": "r²SCAN+U (U = 1 eV on V)", "starting_structure": "a calculated one from the Open Quantum Materials Database"}, "values": {"mean_charges_e": {"Ca": 1.61, "Zn": 1.38, "V": 2.22, "O": -1.22}, "mean_basin_volumes_Å3": {"Ca": 10.9, "Zn": 9.2, "V": 6.7, "O": 11.1}}, "ground_state": {"method": "r²SCAN+U", "program": "our DFT code", "energy_above_hull_meV_per_atom": 67, "magnetic_order": "ferromagnetic"}, "notes_on_the_results": {"notes": ["The remaining notes are on the crystal's structure and ground state.", "The crystal's relaxation began in space group Im-3 with 20 atoms in the primitive cell, and didn't keep that symmetry."]}, "run_times": {"this_property": ["Our DFT code, r²SCAN+U single point with Bader charges (20 atoms, 320 k-points, spin-polarised): 92 s on 16 vCPUs (AMD EPYC)."]}}